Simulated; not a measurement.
{"step": "Pt(cod)* → Pt* + cod*", "abbreviations": {"cod": "1,5-cyclooctadiene, C8H12"}, "face": "Pt(111)", "about": "Part of a network of reactions for the thermal atomic layer deposition of Pt on itself. The slab was cut from the crystal at rev-vdW-DF2's lattice (a = 3.954 Å), and is 6.8 Å thick, with its lowest 50% of atoms held. In rev-vdW-DF2's tests of this slab with Cl, CO and an adatom, a finer k-mesh than the energies' moved an energy of adsorption by up to 0.02 eV (1.5%), a wider cell (where the site was the same) by 0.03 eV (1.7%), and more held layers by 0.04 eV (2.7%), where the percentages are of those energies' mean size.", "method": "Plane-wave PAW DFT in our DFT code. rev-vdW-DF2 made the structures and vibrations, from starts that learned potentials proposed, and r²SCAN+rVV10, optB88-vdW and RPBE are single points on those structures. optB88-vdW is close kin to rev-vdW-DF2, so their agreement shows little, and RPBE has no dispersion, so it binds large fragments too weakly. A star marks what is adsorbed. Each fragment is alone in its cell on a clean face, where a film that grows is crowded and rough. Energies are electronic, with no zero-point energy unless they say so. The slab is Pt76, with its lowest 38 atoms held, in a cell of 1.29 nm² by 25 Å, with a dipole correction. Its k-mesh is 2×2 shifted for structures and 3×3 shifted for energies, which are extrapolated from a Gaussian smearing of 0.2 eV. Each energy had a search for lower electronic states. rev-vdW-DF2's also tested for a magnet, and the other methods have spin only where it found one. Wavenumbers are with the slab held still, so by the reduced mass the stretch of a bond to one of its atoms is too low, by up to about half where that atom is much the lighter. Reactants and products are each at their lowest found, and apart, from runs that aren't among those timed here. Atoms count as bonded within 1.22 times the sum of their covalent radii plus 0.1 Å, and hollows of different stacking aren't told apart.", "search": "The learned potential PET-MAD began 64 scans, and refined the lowest, which it also tried at 24 other places. Another learned potential climbed from 32 copies of the lowest tops. DFT tried 4 of the lowest paths, and a lower one may exist. Moves between sites and conformers are taken to be faster than the step. One calculator jumped between all these structures, which is the likely cause of any warning on its trajectory's energy.", "known_errors": ["Against 15 barriers of small molecules on Ru, Rh, Ir and NiAl, derived from measurements (three are those of functionals that match molecular beams, one of them RPBE), the mean absolute error was 0.41 eV (46% of the mean size) in rev-vdW-DF2, 0.50 (55%) in r²SCAN+rVV10, 0.35 (39%) in optB88-vdW and 0.16 (18%) in RPBE. On average rev-vdW-DF2 put the 7 from the gas 0.56 eV (77%) too low, the 5 splittings on the surface 0.29 eV (31%) too low and the 3 recombinations 0.28 eV (22%) too high. In rev-vdW-DF2, 29 differences between them of over 0.2 eV (0.87 on average) were 58% off, and 86% had the right sign. So rev-vdW-DF2 missed our pass mark (0.2 eV and 25%, with differences under 50% off and 85% right in sign). RPBE met it. Trends between faces are barely tested. No measured case had a halogen, a precursor or a large ligand, or was on Mo or a silicide.", "In all 26 whole reactions that were checked against tabulated enthalpies (of metal halides, carbonyls and RuO₄), all four methods put the way from the gaseous precursor to the film too far uphill, by a mean 1.6 to 1.9 eV a molecule (47% to 57% of the mean size). Their spread doesn't show this error, and how it's shared among the steps is unknown.", "A random 162 steps were searched again on PET-MAD alone, about three times as hard and from another seed. In rev-vdW-DF2 its top was over 0.1 eV lower (about 14% of a typical barrier) in 24, and that much higher in 11. Only 10 of the lower ones were converged saddles that lead to the products, and those were at most 0.5 eV lower.", "As a test of the program alone, VASP made r²SCAN+rVV10 single points on the same structures for 1099 steps of smaller fragments without spin. Its barriers differed from our DFT code's by a mean 0.004 eV (0.6% of their mean size), and by at most 0.03."], "outcome": "The top is a saddle that was converged on DFT's forces, with a negative curvature along its mode. DFT relaxations from its two sides gave the structures before and after it. Those could stop at 0.05 eV/Å, so either may be a shelf and no true minimum. It's the highest point of a path of several stages, not all of which DFT followed.", "reaction_energy_eV": {"rev-vdW-DF2": 1.13, "r²SCAN+rVV10": 0.93, "optB88-vdW": 1.16, "RPBE": 1.89, "range": "0.96 eV, 75% of their mean size (0.23 eV without RPBE)", "signs": "agree"}, "in_rev-vdW-DF2": {"apart": {"Pt(cod)*": "Pt to 3 Pt", "Pt*": "Pt to 3 Pt", "cod*": "C to 1 Pt (×4)"}, "along_the_path": {"before": {"eV_against_the_top_on_the_structures_mesh": -0.52, "parting_Pt1–C14_Å": 2.07, "bonded": "Pt to 3 Pt; C to 1 Pt (×3)"}, "top": {"eV_against_the_top_on_the_structures_mesh": 0.0, "parting_Pt1–C14_Å": 2.71, "bonded": "Pt to 3 Pt; C to 1 Pt (×3)"}, "after": {"eV_against_the_top_on_the_structures_mesh": -0.84, "parting_Pt1–C14_Å": 3.96, "bonded": "Pt to 3 Pt; C to 1 Pt (×4)"}}, "at_the_top": {"bonds_to_the_slab_Å": {"Pt1–Pt(s)": [2.52, 2.56, 2.69], "C2–Pt(s)": [2.12], "C4–Pt(s)": [2.1], "C12–Pt(s)": [2.23]}, "own_bonds_Å": {"C2–C4": 1.51, "C4–C6": 1.51, "C6–C9": 1.53, "C9–C12": 1.52, "C12–C14": 1.41, "Pt1–C16": 2.4, "C14–C16": 1.48, "Pt1–H17": 1.79, "C16–H17": 1.21, "C2–C19": 1.53, "C16–C19": 1.53}, "bader_charge_e": 0.19, "bader_charges_e": {"Pt1": -0.03, "C2": -0.04, "C4": -0.04, "C6": 0.05, "C9": 0.04, "C12": -0.06, "C14": -0.03, "C16": -0.03, "C19": 0.05}, "work_function_eV": {"clean": 5.95, "with_it": 4.37}, "d_band_centre_of_the_bonded_atoms_when_clean_eV": -2.18, "largest_move_of_a_slab_atom_Å": 0.58, "wavenumbers_cm-1": "120i 74 83 93 130 137 151 189 211 250 288 327 345 402 426 540 595 606 696 733 742 775 795 814 840 908 942 955 970 991 1012 1041 1048 1110 1141 1179 1206 1225 1239 1265 1280 1308 1318 1327 1342 1370 1384 1408 1434 1442 1656 1836 2771 2837 2877 2889 2896 2906 2910 2915 2960 2970 3028"}}, "run_times": ["a search for a fragment's poses with the learned potential PET-MAD (97 atoms): 759 s on 16 vCPUs (Intel Xeon).", "a search for a step's saddles with the learned potential PET-MAD (97 atoms): 4,924 s on 16 vCPUs (AMD EPYC).", "rev-vdW-DF2 search for a saddle and its ends in our DFT code, with the learned potential PET-MAD choosing the steps, 2 runs (97 atoms): 1,117 to 5,426 s each on 16 vCPUs (AMD EPYC, Intel Xeon).", "rev-vdW-DF2 relaxation of a slab in our DFT code (76 atoms): 85 s on 16 vCPUs (Intel Xeon).", "rev-vdW-DF2 single point on a slab in our DFT code, with a search for lower electronic states, 3 runs (76 to 97 atoms): 26 to 1,011 s each on 16 vCPUs (AMD EPYC, Intel Xeon).", "r²SCAN+rVV10 single point on a slab in our DFT code, with a search for lower electronic states, 2 runs (76 to 97 atoms): 201 to 454 s each on 16 vCPUs (AMD EPYC, Intel Xeon).", "optB88-vdW single point on a slab in our DFT code, with a search for lower electronic states, 2 runs (76 to 97 atoms): 106 to 138 s each on 16 vCPUs (AMD EPYC).", "RPBE single point on a slab in our DFT code, with a search for lower electronic states, 2 runs (76 to 97 atoms): 57 to 88 s each on 16 vCPUs (AMD EPYC, Intel Xeon).", "searches for saddles and their ends with a learned potential, and not DFT (97 atoms): 28 s on one shared H100.", "rev-vdW-DF2 force constants of an adsorbate by finite differences in our DFT code, 4 runs (97 atoms): 617 to 1,593 s each on 16 vCPUs (AMD EPYC, Intel Xeon)."]}